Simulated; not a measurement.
{"formula": "Ca2BiAlO6", "space_group": "P2_1/c", "property": "orbital make-up of the electronic states", "method": {"name": "r²SCAN, with Löwdin's projections of the states", "program": "our DFT code", "known_error": "In our tests on 61 crystals, our DFT code and VASP agreed within 0.05 eV on a centre and 1 point on a share nine times in ten, but another choice of orbitals often changes a share by 10 to 60% of itself, and typically moves a centre by 0.1 eV, or by 0.3 for an early metal's d and 0.7 for a metal's p."}, "notes": ["Our DFT code projects the states on free atoms' orbitals, made orthogonal by Löwdin's method, and our own script averages over energy, so counts and shares are approximate.", "A shell's centre is the mean energy of the middle 80% of its filled states, over all its element's atoms, and its marks are the means around their 10% and 90% points. Its count includes its share of the bonds, so a formally empty shell has one too.", "What a shell has below the lowest energy that is counted, as in the 2s bands of N, O and F, is left out, so its count can be short.", "Energies are from the valence-band top, and states are counted down to −12 eV, or −17 for Bi 6s. A shell may have gaps between its marks, so its centre is a mean and needn't be a level. Weight in a distant band can pull a mark far out, and the centre too.", "The shares of the highest filled and the lowest empty state are means over any states that are degenerate with them. Those within 0.3 eV can differ, since a flatter band nearby can outweigh that state.", "The rest of the states lies in shells that aren't named, such as most elements' outer s, or in no orbital, as between the atoms. Most metals' empty p shells aren't projected on, so their neighbours' counts and shares take in part of that weight.", "The empty d shell of Ca is projected on for the shares, and not for the counts.", "The d shell of Ca is wide enough to take in part of the neighbours' states, so its weight in the filled states can be too high.", "These states are calculated without spin–orbit coupling, which would split Bi 6p.", "The remaining notes are on the crystal's structure and ground state.", "The gap in r²SCAN is typically 20 to 30% too narrow, by our tests."], "structure": {"cell": {"a": 5.437, "b": 5.564, "c": 9.443, "beta": 124.83}, "sites": [["Ca", "4e", 0.2639, 0.0507, 0.751], ["Bi", "2a", 0, 0, 0], ["Al", "2d", 0.5, 0, 0.5], ["O", "4e", 0.1679, 0.0305, 0.2618], ["O", "4e", 0.2614, 0.694, 0.048], ["O", "4e", 0.3599, 0.2152, 0.0502]], "relaxed_in": "r²SCAN", "starting_structure": "a calculated one from the Alexandria database"}, "values": {"filled_shells": {"Bi 6s": {"electrons_per_atom": 0.9, "centre_eV": -8.7, "lower_mark_eV": -9.1, "upper_mark_eV": -7.0}, "Bi 6p": {"electrons_per_atom": 1.2, "centre_eV": -3.98, "lower_mark_eV": -5.2, "upper_mark_eV": -2.0}, "Al 3p": {"electrons_per_atom": 0.7, "centre_eV": -3.26, "lower_mark_eV": -5.4, "upper_mark_eV": -1.8}, "O 2p": {"electrons_per_atom": 5.2, "centre_eV": -1.62, "lower_mark_eV": -4.4, "upper_mark_eV": -0.3}}, "shares_within_0.3_eV_of_the_valence_band_top_percent": {"O 2p": 95, "Ca 3d": 2, "the rest": 2}, "shares_within_0.3_eV_of_the_conduction_band_bottom_percent": {"O 2p": 53, "Bi 6s": 24, "Al 3p": 1, "Ca 3d": 1, "the rest": 21}, "shares_of_the_highest_filled_state_percent": {"O 2p": 96, "Ca 3d": 2, "the rest": 2}, "shares_of_the_lowest_empty_state_percent": {"O 2p": 52, "Bi 6s": 22, "the rest": 26}}, "ground_state": {"method": "r²SCAN", "program": "our DFT code", "energy_above_hull_meV_per_atom": 16, "magnetic_order": "none"}, "run_times": {"this_property": ["Our DFT code, r²SCAN single point with density of states, 2 runs (20 atoms, 100 k-points, 700-point k-mesh for the density of states): 33 to 36 s each on 16 vCPUs (AMD EPYC).", "Of these, the runs added for the analysis of the shells (methods run: r²SCAN) used 8.8 vCPU-minutes.", "Of these, the runs added for the analysis of the band edges (methods run: r²SCAN) used 9.6 vCPU-minutes.", "A calculation may also rest on runs that weren't added for it."]}}